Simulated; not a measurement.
{"formula": "Nb4NiSi", "space_group": "I422", "property": "electric field gradients and quadrupole couplings", "method": {"name": "r²SCAN", "program": "our DFT code", "known_error": "In our tests on 74 crystals, 83 quadrupole couplings of various elements lay typically 10% from the measured ones, and within 25% four times in five, though small ones can be far off."}, "notes": ["The gradients are for atoms at rest. Vzz is the tensor's principal value of largest size. A coupling is the size of eQVzz/h, for the isotope's tabulated quadrupole moment Q (Stone, IAEA, INDC(NDS)-0833, 2021).", "The gradient at Ni is less sure than the known error says. In our repeats of gradients over 0.3 × 10²¹ V/m² that passed our other checks, our DFT code's and VASP's sizes differed by over a quarter at 17 of 48 sites of Ni and 12 of 44 of Ir, against 4% of all others."], "caution": "Some of these results are doubtful; see the notes after them.", "values": {"sites": {"Nb": {"Vzz_1e21_V_per_m2": 5.26, "asymmetry": 0.65, "Vzz_axis": "at right angles to c (towards a neighbouring Nb)", "isotope": "93Nb", "quadrupole_coupling_size_MHz": 40.7, "highest_NQR_line_MHz": 6.54}, "Ni": {"Vzz_1e21_V_per_m2": 1.2, "asymmetry": 0.0, "isotope": "61Ni", "quadrupole_coupling_size_MHz": 4.71, "highest_NQR_line_MHz": 2.35}, "Si": {"Vzz_1e21_V_per_m2": 2.04, "asymmetry": 0.0}}}, "structure": {"cell": {"a": 6.183, "c": 5.007}, "sites": [["Nb", "8j", 0.3418, 0.8418, 0.25], ["Ni", "2a", 0, 0, 0], ["Si", "2b", 0, 0, 0.5]], "relaxed_in": "r²SCAN", "starting_structure": "a guess, made by putting other elements into another crystal's structure, and relaxing or resizing it with learned potentials"}, "ground_state": {"method": "r²SCAN", "program": "our DFT code", "energy_above_hull_meV_per_atom": 9, "magnetic_order": "none"}, "notes_on_the_results": {"notes": ["By Löwdin's projections, Nb's d orbitals hold 4.33 electrons, and dxy + dx²−y² − (dxz + dyz)/2 − dz² is −0.06, with z along the axis of Vzz. These counts move charge from anions to cations, so they compare only between sites with like neighbours, and to about 0.03 electron. A positive imbalance makes Vzz more positive, but uneven p orbitals, which aren't counted, often outweigh it.", "At Ni and Si, a coarser mesh of k-points may change the gradient by up to a quarter, or by 0.04 × 10²¹ V/m² where it is small.", "The remaining notes are on the crystal's structure and ground state.", "The crystal lies 9 meV per atom above another structure of this formula, one from our own calculations in space group P4/nbm."]}, "run_times": {"this_property": ["Our DFT code, r²SCAN single point with electric field gradients (6 atoms, 16×16×16 k-mesh): 17 s on 16 vCPUs (AMD EPYC).", "Our DFT code, r²SCAN single point with electric field gradients (6 atoms, 13×13×13 k-mesh): 28 s on 4 vCPUs (AMD EPYC).", "Our DFT code, r²SCAN single point (6 atoms, 10×10×10 k-mesh): 21 s on 4 vCPUs (AMD EPYC).", "Together these used 7.8 vCPU-minutes."]}}